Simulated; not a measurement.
{"film": "amorphous In–Ga–Zn oxide (In:Ga:Zn = 2:1:2)", "defect": "one N in place of an O", "method": "Plane-wave PAW DFT in our DFT code, at the one k-point (¼, ¼, ¼) and at the film's own fixed lattice. r²SCAN found the structures, with the middle of a smooth cutoff at 330 eV in the searches and then at 540 eV. HSE06, DD-PBE0 and HISS are single points at those structures, at 510 eV. DD-PBE0 has 1/ε∞ = 0.265 of exact exchange, by the film's calculated ε∞, and HISS is a double range-separated hybrid. An even number of electrons was relaxed without spin, and then tested for a lower magnetic state in r²SCAN, but not in the hybrids. \"HSE06, relaxed\" is no single point, but has each structure converged again in HSE06. At each charge DFT relaxed starting structures about the site. Where a first round of those gave a form of the wanted sort, with an even number of electrons, a learned potential proposed more. The lowest form of that sort was taken, which needn't be the lowest in the cell. Where hops were searched, it then settled, step by step, into any lower minimum that it reaches with its charge kept, either over less than 0.2 eV or, if that minimum is no hop away, by a way no higher than its lowest hop. The film wasn't annealed about it. At −1 it's the ion N³⁻ at the chosen O's site, or within 2.5 Å of it. At 0 that N has one hole, and at +1 it's bonded to a neighbouring O, wherever the two then lie. A lone N with two holes, or one that is bonded to several O, wasn't searched. A single hole counts as trapped if two atoms have at least 0.45 of its spin in r²SCAN, by Hirshfeld's moments. r²SCAN tends to spread a hole, and to distort the film too little about it. It may find none where a hybrid would, and the hybrids' single points may bind one too weakly. That, or a missed form, would make the correlation energy U too low. A formation energy has the Fermi level at the same method's conduction edge, counts N from ½N₂ and O from ½O₂ at rest, and has Kumagai and Oba's correction for a charge's images. A level (q/q′) is the Fermi level at which those charges' lowest forms tie. Unless they say otherwise, levels are counted from the same method's conduction edge in the perfect cell, with its atoms at rest, so a positive one is in the band. The valence edge is that cell's highest filled level, and a level under it means that the holes would rather be in the band. Two charges' forms may lie at different places, and what is calculated from both then includes the energy of that move. A site that has no such form, as one that traps nothing, has no value. Two sites that lead to one form count once. Each quantity is over the sites that have it in all the methods shown, if there are at least four, and a method that lacks over a fifth of its sites isn't shown. Any groups are by the metals about the defect's anion, or for a level or a filling about the O that was taken out.", "film's_making": "The film is modelled by 7 cubic, periodic and stoichiometric cells of 161 atoms, with no surface and no hydrogen of their own. A learned potential cooled each from a melt, at 10 K/ps from 1,900 to 700 K, at no pressure. 1 more of this film's cells was dropped for beginning to crystallise. r²SCAN relaxed the cells to zero pressure, though a cube keeps a shear stress of about 1 GPa, and aged them: it put a vacancy (neutral, and +2) or a proton at each O, or a hydride beside each metal atom, relaxed, undid that and relaxed again, and kept any form that was over 0.04 eV lower with no O–O or metal–metal bond. A wider search can still find lower ones. A sputtered or ALD film isn't made so, and its structure may differ.", "known_errors": {"levels": "At 30 sites of ten such defects in three compositions, r²SCAN's search was repeated with up to twice the starts and other random shakes. Of their 55 forms, 51 kept their energy within 0.05 eV. The other four differed by 0.3 to 0.5 eV (20 to 35% of r²SCAN's mean gap), two each way, so a search can miss a lower form. In cells four times as large, relaxed again in r²SCAN at the lower cutoff and with no new search, 55 formation energies moved by 0.13 eV, and 39 levels by 0.12 (root mean squares; both about 9% of that gap). Those of charged added O, of two holes and of two trapped electrons moved by up to 0.5. At the same structures, 16 r²SCAN levels differed in VASP by 0.04 eV, and 47 formation energies by 0.08 (root mean squares; 3 and 6% of that gap). From each method's conduction edge, 27 two-electron levels of added O, and of N, F or Cl in an O's place, lay on average 0.60 eV higher in r²SCAN than in the RPA with G₀W₀'s edge, and 0.42 higher in HSE06 (20 and 14% of G₀W₀'s gap). DD-PBE0's and HISS's differed from the RPA's by 2 and 4% of it (root mean squares)."}, "lab_check": {"levels": "No energy or level of this defect in an amorphous film was compared with a measurement, so those and their trends with composition are unchecked. In crystals, the enthalpies of making Zn₃N₂, GaN and InN from their metals' oxides and N₂, with O₂ given off, were compared with measured ones, at 298 K and with r²SCAN's harmonic modes. HSE06's were 8% too low (0.39 eV for each N; a root mean square), which misses our bar of 0.2 eV, DD-PBE0's 8%, r²SCAN's 6% and HISS's 3%. HSE06's changes between metals were off by 22% of the measured changes, within our bar of 50%. In crystalline ZnO, the (0/−1) level's depth under the conduction edge was compared with a measured optical threshold. HSE06's was 45% too shallow (0.95 eV), which misses our bar of 0.3 eV, r²SCAN's 72%, DD-PBE0's 30% and HISS's 27%, though a threshold can overstate a level's depth. There HSE06 puts most of the neutral form's hole on N, as is observed. The level's change between oxides is unchecked. HSE06's gap of amorphous InGaZnO₄ is 21% under measured ones, and DD-PBE0's and HISS's are 8 to 9% over."}, "density_g/cm³": 6.03, "sites": "14 in 7 cells, each an O that was chosen at random, apart from its cell's others", "mean_gap_eV": {"r²SCAN": 1.21, "HSE06": 2.32, "DD-PBE0": 3.16, "HISS": 3.23, "HSE06, relaxed": 2.37}, "sites_with_a_form_from_r²SCAN's_search,_by_charge": {"+1": 14, "0": 14, "−1": 14}, "sites_with_both_even_charges,_by_the_stablest_at_the_conduction_edge": {"r²SCAN": {"−1": 12, "+1": 1, "0": 1}, "HSE06": {"−1": 14}, "DD-PBE0": {"−1": 14}, "HISS": {"−1": 14}, "HSE06, relaxed": {"−1": 12}}, "the level (+1/−1) from the conduction edge, in eV": {"sites": 12, "mean": {"r²SCAN": -0.47, "HSE06": -0.64, "DD-PBE0": -1.01, "HISS": -1.05, "HSE06, relaxed": -0.67}, "standard_deviation": {"r²SCAN": 0.25, "HSE06": 0.25, "DD-PBE0": 0.26, "HISS": 0.3, "HSE06, relaxed": 0.25}, "least": {"r²SCAN": -0.75, "HSE06": -0.95, "DD-PBE0": -1.32, "HISS": -1.5, "HSE06, relaxed": -0.97}, "most": {"r²SCAN": 0.06, "HSE06": -0.09, "DD-PBE0": -0.44, "HISS": -0.39, "HSE06, relaxed": -0.12}}, "the level (+1/0) from the conduction edge, in eV": {"sites": 14, "mean": {"r²SCAN": -0.57, "HSE06": -0.58, "DD-PBE0": -0.96, "HISS": -1.11}, "standard_deviation": {"r²SCAN": 0.38, "HSE06": 0.41, "DD-PBE0": 0.42, "HISS": 0.51}, "least": {"r²SCAN": -1.14, "HSE06": -1.19, "DD-PBE0": -1.58, "HISS": -1.78}, "most": {"r²SCAN": 0.33, "HSE06": 0.43, "DD-PBE0": 0.09, "HISS": 0.21}}, "the level (0/−1) from the conduction edge, in eV": {"sites": 12, "mean": {"r²SCAN": -0.44, "HSE06": -0.77, "DD-PBE0": -1.12, "HISS": -1.06, "HSE06, relaxed": -0.79}, "standard_deviation": {"r²SCAN": 0.33, "HSE06": 0.36, "DD-PBE0": 0.37, "HISS": 0.43, "HSE06, relaxed": 0.35}, "least": {"r²SCAN": -1.0, "HSE06": -1.32, "DD-PBE0": -1.68, "HISS": -1.68, "HSE06, relaxed": -1.32}, "most": {"r²SCAN": 0.16, "HSE06": -0.07, "DD-PBE0": -0.4, "HISS": -0.19, "HSE06, relaxed": -0.1}}, "the level (+1/−1) over the valence edge, in eV": {"sites": 12, "mean": {"r²SCAN": 0.74, "HSE06": 1.67, "DD-PBE0": 2.15, "HISS": 2.17, "HSE06, relaxed": 1.7}, "standard_deviation": {"r²SCAN": 0.28, "HSE06": 0.28, "DD-PBE0": 0.28, "HISS": 0.32, "HSE06, relaxed": 0.28}, "least": {"r²SCAN": 0.36, "HSE06": 1.29, "DD-PBE0": 1.76, "HISS": 1.73, "HSE06, relaxed": 1.29}, "most": {"r²SCAN": 1.21, "HSE06": 2.17, "DD-PBE0": 2.66, "HISS": 2.78, "HSE06, relaxed": 2.18}}, "the level (+1/0) over the valence edge, in eV": {"sites": 14, "mean": {"r²SCAN": 0.64, "HSE06": 1.73, "DD-PBE0": 2.19, "HISS": 2.12}, "standard_deviation": {"r²SCAN": 0.41, "HSE06": 0.43, "DD-PBE0": 0.43, "HISS": 0.52}, "least": {"r²SCAN": 0.02, "HSE06": 1.07, "DD-PBE0": 1.52, "HISS": 1.39}, "most": {"r²SCAN": 1.49, "HSE06": 2.69, "DD-PBE0": 3.19, "HISS": 3.38}}, "the level (0/−1) over the valence edge, in eV": {"sites": 12, "mean": {"r²SCAN": 0.76, "HSE06": 1.54, "DD-PBE0": 2.03, "HISS": 2.16, "HSE06, relaxed": 1.56}, "standard_deviation": {"r²SCAN": 0.34, "HSE06": 0.37, "DD-PBE0": 0.38, "HISS": 0.45, "HSE06, relaxed": 0.37}, "least": {"r²SCAN": 0.2, "HSE06": 0.99, "DD-PBE0": 1.47, "HISS": 1.53, "HSE06, relaxed": 1.0}, "most": {"r²SCAN": 1.45, "HSE06": 2.31, "DD-PBE0": 2.82, "HISS": 3.14, "HSE06, relaxed": 2.34}}, "the correlation energy U, which is the second electron's level less the first's, in eV": {"sites": 14, "mean": {"r²SCAN": 0.15, "HSE06": -0.15, "DD-PBE0": -0.12, "HISS": 0.1}, "standard_deviation": {"r²SCAN": 0.42, "HSE06": 0.51, "DD-PBE0": 0.53, "HISS": 0.68}, "least": {"r²SCAN": -0.55, "HSE06": -1.04, "DD-PBE0": -1.06, "HISS": -1.2}, "most": {"r²SCAN": 0.88, "HSE06": 0.74, "DD-PBE0": 0.8, "HISS": 1.33}}, "the formation energy at charge +1, in eV": {"sites": 13, "mean": {"r²SCAN": 5.17, "HSE06": 5.29, "DD-PBE0": 5.67, "HISS": 5.92, "HSE06, relaxed": 5.3}, "standard_deviation": {"r²SCAN": 0.42, "HSE06": 0.44, "DD-PBE0": 0.45, "HISS": 0.54, "HSE06, relaxed": 0.44}, "least": {"r²SCAN": 4.08, "HSE06": 4.13, "DD-PBE0": 4.49, "HISS": 4.52, "HSE06, relaxed": 4.15}, "most": {"r²SCAN": 5.76, "HSE06": 5.91, "DD-PBE0": 6.3, "HISS": 6.73, "HSE06, relaxed": 5.92}}, "the formation energy at charge 0, in eV": {"sites": 12, "mean": {"r²SCAN": 4.63, "HSE06": 4.73, "DD-PBE0": 4.74, "HISS": 4.84, "HSE06, relaxed": 4.72}, "standard_deviation": {"r²SCAN": 0.14, "HSE06": 0.14, "DD-PBE0": 0.15, "HISS": 0.17, "HSE06, relaxed": 0.14}, "least": {"r²SCAN": 4.41, "HSE06": 4.5, "DD-PBE0": 4.5, "HISS": 4.57, "HSE06, relaxed": 4.49}, "most": {"r²SCAN": 4.8, "HSE06": 4.98, "DD-PBE0": 5.01, "HISS": 5.17, "HSE06, relaxed": 4.97}}, "the formation energy at charge −1, in eV": {"sites": 13, "mean": {"r²SCAN": 4.19, "HSE06": 3.96, "DD-PBE0": 3.62, "HISS": 3.77, "HSE06, relaxed": 3.92}, "standard_deviation": {"r²SCAN": 0.25, "HSE06": 0.28, "DD-PBE0": 0.29, "HISS": 0.34, "HSE06, relaxed": 0.28}, "least": {"r²SCAN": 3.67, "HSE06": 3.46, "DD-PBE0": 3.12, "HISS": 3.25, "HSE06, relaxed": 3.42}, "most": {"r²SCAN": 4.64, "HSE06": 4.53, "DD-PBE0": 4.21, "HISS": 4.54, "HSE06, relaxed": 4.49}}, "the energy of filling the same site's vacancy from ½N₂, from charge 0 to −1, with electrons at the conduction edge, in eV": {"sites": 12, "mean": {"r²SCAN": 0.42, "HSE06": 0.4, "DD-PBE0": 0.02, "HISS": -0.23, "HSE06, relaxed": 0.37}, "standard_deviation": {"r²SCAN": 0.45, "HSE06": 0.48, "DD-PBE0": 0.49, "HISS": 0.55, "HSE06, relaxed": 0.48}, "least": {"r²SCAN": -0.28, "HSE06": -0.28, "DD-PBE0": -0.66, "HISS": -1.01, "HSE06, relaxed": -0.3}, "most": {"r²SCAN": 1.18, "HSE06": 1.21, "DD-PBE0": 0.83, "HISS": 0.68, "HSE06, relaxed": 1.17}}, "the energy of filling the same site's vacancy from ½N₂, from charge +2 to −1, with electrons at the conduction edge, in eV": {"sites": 13, "mean": {"r²SCAN": 0.94, "HSE06": 0.56, "DD-PBE0": -0.53, "HISS": -0.66}, "standard_deviation": {"r²SCAN": 0.74, "HSE06": 0.79, "DD-PBE0": 0.8, "HISS": 0.9}, "least": {"r²SCAN": -0.64, "HSE06": -1.03, "DD-PBE0": -2.12, "HISS": -2.19}, "most": {"r²SCAN": 2.06, "HSE06": 1.71, "DD-PBE0": 0.62, "HISS": 0.56}}}